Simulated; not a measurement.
{"formula": "K3NS2O6·H2O", "space_group": "P-1", "property": "electric field gradients and quadrupole couplings", "method": {"name": "r²SCAN", "program": "dft", "known_error": "In our tests on 74 crystals, 83 quadrupole couplings of various elements lay typically 10% from the measured ones, and within 25% four times in five, though small ones can be far off."}, "notes": ["The gradients are for atoms at rest. Vzz is the tensor's principal value of largest size. A coupling is the size of eQVzz/h, for the isotope's tabulated quadrupole moment Q (Stone, IAEA, INDC(NDS)-0833, 2021). A site's number counts its element's sites in the structure's order.", "Our tests had no ²H, and no ¹⁴N in a molecule. Where water or a CH₃, NH₃ or NH₄ group turns, a measured coupling is an average, and can be far smaller.", "The remaining notes are on the crystal's structure and ground state.", "The gap in r²SCAN is typically 20 to 30% too narrow, by our tests."], "caution": "Some of these results are doubtful; see the notes after them.", "values": {"sites": {"K1": {"Vzz_1e21_V_per_m2": 0.85, "asymmetry": 0.76, "isotope": "39K", "quadrupole_coupling_size_MHz": 1.25, "highest_NQR_line_MHz": 0.68}, "K2": {"Vzz_1e21_V_per_m2": -1.3, "asymmetry": 0.89, "isotope": "39K", "quadrupole_coupling_size_MHz": 1.89, "highest_NQR_line_MHz": 1.06}, "K3": {"Vzz_1e21_V_per_m2": -0.82, "asymmetry": 0.31, "isotope": "39K", "quadrupole_coupling_size_MHz": 1.19, "highest_NQR_line_MHz": 0.605}, "N": {"Vzz_1e21_V_per_m2": 8.76, "asymmetry": 0.81, "Vzz_axis": "at 29° to its shortest bond (to S)", "isotope": "14N", "quadrupole_coupling_size_MHz": 4.33, "highest_NQR_line_MHz": 4.13}, "H1": {"Vzz_1e21_V_per_m2": 3.77, "asymmetry": 0.11, "isotope": "2H", "quadrupole_coupling_size_MHz": 0.26, "highest_NQR_line_MHz": 0.203}, "H2": {"Vzz_1e21_V_per_m2": 3.81, "asymmetry": 0.13, "isotope": "2H", "quadrupole_coupling_size_MHz": 0.263, "highest_NQR_line_MHz": 0.206}, "S1": {"Vzz_1e21_V_per_m2": -1.24, "asymmetry": 0.87, "isotope": "33S", "quadrupole_coupling_size_MHz": 2.07, "highest_NQR_line_MHz": 1.16}, "S2": {"Vzz_1e21_V_per_m2": 1.31, "asymmetry": 0.55, "isotope": "33S", "quadrupole_coupling_size_MHz": 2.2, "highest_NQR_line_MHz": 1.16}, "O1": {"Vzz_1e21_V_per_m2": 13.0, "asymmetry": 0.05, "isotope": "17O", "quadrupole_coupling_size_MHz": 8.06, "highest_NQR_line_MHz": 2.42}, "O2": {"Vzz_1e21_V_per_m2": 13.1, "asymmetry": 0.06, "isotope": "17O", "quadrupole_coupling_size_MHz": 8.12, "highest_NQR_line_MHz": 2.43}, "O3": {"Vzz_1e21_V_per_m2": 12.9, "asymmetry": 0.12, "isotope": "17O", "quadrupole_coupling_size_MHz": 8.0, "highest_NQR_line_MHz": 2.39}, "O4": {"Vzz_1e21_V_per_m2": -14.4, "asymmetry": 0.81, "isotope": "17O", "quadrupole_coupling_size_MHz": 8.9, "highest_NQR_line_MHz": 2.43}, "O5": {"Vzz_1e21_V_per_m2": 13.2, "asymmetry": 0.07, "isotope": "17O", "quadrupole_coupling_size_MHz": 8.2, "highest_NQR_line_MHz": 2.46}, "O6": {"Vzz_1e21_V_per_m2": 13.1, "asymmetry": 0.05, "isotope": "17O", "quadrupole_coupling_size_MHz": 8.08, "highest_NQR_line_MHz": 2.42}, "O7": {"Vzz_1e21_V_per_m2": 12.8, "asymmetry": 0.04, "isotope": "17O", "quadrupole_coupling_size_MHz": 7.95, "highest_NQR_line_MHz": 2.38}}}, "structure": {"cell": {"a": 6.727, "b": 7.881, "c": 8.194, "alpha": 98.49, "beta": 91.01, "gamma": 103.4}, "sites": [["K", "2i", 0.1692, 0.169, 0.4255], ["K", "2i", 0.1839, 0.5537, 0.7601], ["K", "2i", 0.2965, 0.1516, 0.9342], ["N", "2i", 0.2525, 0.6229, 0.1243], ["H", "2i", 0.2719, 0.7962, 0.5253], ["H", "2i", 0.4048, 0.9503, 0.6507], ["S", "2i", 0.1842, 0.8066, 0.1475], ["S", "2i", 0.3547, 0.5611, 0.2777], ["O", "2i", 0.0239, 0.808, 0.2686], ["O", "2i", 0.103, 0.8163, 0.9823], ["O", "2i", 0.2162, 0.5541, 0.4167], ["O", "2i", 0.2652, 0.897, 0.6075], ["O", "2i", 0.3609, 0.9587, 0.1999], ["O", "2i", 0.3805, 0.3838, 0.2141], ["O", "2i", 0.4458, 0.317, 0.6698]], "relaxed_in": "r²SCAN", "starting_structure": "a measured one from the Crystallography Open Database"}, "ground_state": {"method": "r²SCAN", "program": "dft", "energy_above_hull_meV_per_atom": 92, "magnetic_order": "none"}, "notes_on_the_results": {"notes": ["By Löwdin's projections, N's p orbital along the axis of Vzz holds 1.16 electrons, and the two across it 1.63 each on average. These counts move charge from anions to cations, so they compare only between sites with like neighbours, and to about 0.03 electron. In our tests such counts followed large changes of a gradient, but not always those of about 10%.", "Where the asymmetry is near 1, Vzz's sign and axis say little."]}, "run_times": {"this_property": ["r²SCAN single point with electric field gradients (30 atoms, 96 k-points): 16 s on 16 vCPUs (AMD EPYC).", "r²SCAN single point (30 atoms, 96 k-points): 29 s on 16 vCPUs (AMD EPYC).", "Together these used 12 vCPU-minutes."]}}